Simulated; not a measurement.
{"formula": "Ba7Sr5Mo4N16", "space_group": "P2_1", "property": "electric field gradients and quadrupole couplings", "method": {"name": "r²SCAN", "program": "dft", "known_error": "In our tests on 74 crystals, 83 quadrupole couplings of various elements lay typically 10% from the measured ones, and within 25% four times in five, though small ones can be far off."}, "notes": ["The gradients are for atoms at rest. Vzz is the tensor's principal value of largest size. A coupling is the size of eQVzz/h, for the isotope's tabulated quadrupole moment Q (Stone, IAEA, INDC(NDS)-0833, 2021). A site's number counts its element's sites in the structure's order.", "The remaining notes are on the crystal's structure and ground state.", "The gap in r²SCAN is typically 20 to 30% too narrow, by our tests."], "caution": "Some of these results are doubtful; see the notes after them.", "values": {"sites": {"Ba1": {"Vzz_1e21_V_per_m2": 7.92, "asymmetry": 0.78, "isotope": "137Ba", "quadrupole_coupling_size_MHz": 45.2, "highest_NQR_line_MHz": 24.8}, "Ba2": {"Vzz_1e21_V_per_m2": 8.21, "asymmetry": 0.33, "isotope": "137Ba", "quadrupole_coupling_size_MHz": 46.9, "highest_NQR_line_MHz": 23.9}, "Ba3": {"Vzz_1e21_V_per_m2": -13.2, "asymmetry": 0.54, "isotope": "137Ba", "quadrupole_coupling_size_MHz": 75.2, "highest_NQR_line_MHz": 39.4}, "Ba4": {"Vzz_1e21_V_per_m2": -11.3, "asymmetry": 0.43, "isotope": "137Ba", "quadrupole_coupling_size_MHz": 64.3, "highest_NQR_line_MHz": 33.2}, "Ba5": {"Vzz_1e21_V_per_m2": -12.8, "asymmetry": 0.33, "isotope": "137Ba", "quadrupole_coupling_size_MHz": 73.0, "highest_NQR_line_MHz": 37.2}, "Ba6": {"Vzz_1e21_V_per_m2": 6.97, "asymmetry": 0.16, "isotope": "137Ba", "quadrupole_coupling_size_MHz": 39.8, "highest_NQR_line_MHz": 20.0}, "Ba7": {"Vzz_1e21_V_per_m2": 7.86, "asymmetry": 0.64, "isotope": "137Ba", "quadrupole_coupling_size_MHz": 44.9, "highest_NQR_line_MHz": 23.9}, "Sr1": {"Vzz_1e21_V_per_m2": -6.68, "asymmetry": 0.71, "isotope": "87Sr", "quadrupole_coupling_size_MHz": 49.3, "highest_NQR_line_MHz": 7.87}, "Sr2": {"Vzz_1e21_V_per_m2": 5.57, "asymmetry": 0.72, "isotope": "87Sr", "quadrupole_coupling_size_MHz": 41.0, "highest_NQR_line_MHz": 6.54}, "Sr3": {"Vzz_1e21_V_per_m2": 5.55, "asymmetry": 0.88, "isotope": "87Sr", "quadrupole_coupling_size_MHz": 40.9, "highest_NQR_line_MHz": 6.37}, "Sr4": {"Vzz_1e21_V_per_m2": 5.97, "asymmetry": 0.41, "isotope": "87Sr", "quadrupole_coupling_size_MHz": 44.0, "highest_NQR_line_MHz": 7.23}, "Sr5": {"Vzz_1e21_V_per_m2": 5.49, "asymmetry": 0.75, "isotope": "87Sr", "quadrupole_coupling_size_MHz": 40.5, "highest_NQR_line_MHz": 6.44}, "Mo1": {"Vzz_1e21_V_per_m2": -2.44, "asymmetry": 0.51, "isotope": "95Mo", "quadrupole_coupling_size_MHz": 1.3, "highest_NQR_line_MHz": 0.372}, "Mo2": {"Vzz_1e21_V_per_m2": -2.3, "asymmetry": 0.53, "isotope": "95Mo", "quadrupole_coupling_size_MHz": 1.23, "highest_NQR_line_MHz": 0.35}, "Mo3": {"Vzz_1e21_V_per_m2": -3.05, "asymmetry": 0.34, "isotope": "95Mo", "quadrupole_coupling_size_MHz": 1.62, "highest_NQR_line_MHz": 0.476}, "Mo4": {"Vzz_1e21_V_per_m2": -2.83, "asymmetry": 0.55, "isotope": "95Mo", "quadrupole_coupling_size_MHz": 1.51, "highest_NQR_line_MHz": 0.429}, "N1": {"Vzz_1e21_V_per_m2": -1.98, "asymmetry": 0.8, "Vzz_axis": "towards a neighbouring Mo", "isotope": "14N", "quadrupole_coupling_size_MHz": 0.977, "highest_NQR_line_MHz": 0.928}, "N2": {"Vzz_1e21_V_per_m2": -2.13, "asymmetry": 0.88, "Vzz_axis": "towards a neighbouring Mo", "isotope": "14N", "quadrupole_coupling_size_MHz": 1.05, "highest_NQR_line_MHz": 1.02}, "N3": {"Vzz_1e21_V_per_m2": -2.04, "asymmetry": 0.57, "Vzz_axis": "towards a neighbouring Mo", "isotope": "14N", "quadrupole_coupling_size_MHz": 1.01, "highest_NQR_line_MHz": 0.899}, "N4": {"Vzz_1e21_V_per_m2": -1.96, "asymmetry": 0.82, "Vzz_axis": "towards a neighbouring Mo", "isotope": "14N", "quadrupole_coupling_size_MHz": 0.968, "highest_NQR_line_MHz": 0.923}, "N5": {"Vzz_1e21_V_per_m2": -1.88, "asymmetry": 0.57, "Vzz_axis": "towards a neighbouring Mo", "isotope": "14N", "quadrupole_coupling_size_MHz": 0.93, "highest_NQR_line_MHz": 0.83}, "N6": {"Vzz_1e21_V_per_m2": 1.77, "asymmetry": 0.79, "Vzz_axis": "at 85° to its shortest bond (to Mo)", "isotope": "14N", "quadrupole_coupling_size_MHz": 0.873, "highest_NQR_line_MHz": 0.828}, "N7": {"Vzz_1e21_V_per_m2": 1.25, "asymmetry": 0.68, "Vzz_axis": "at 80° to its shortest bond (to Mo)", "isotope": "14N", "quadrupole_coupling_size_MHz": 0.62, "highest_NQR_line_MHz": 0.57}, "N8": {"Vzz_1e21_V_per_m2": 1.13, "asymmetry": 0.71, "Vzz_axis": "at 83° to its shortest bond (to Mo)", "isotope": "14N", "quadrupole_coupling_size_MHz": 0.56, "highest_NQR_line_MHz": 0.519}, "N9": {"Vzz_1e21_V_per_m2": 1.23, "asymmetry": 0.74, "Vzz_axis": "at 86° to its shortest bond (to Mo)", "isotope": "14N", "quadrupole_coupling_size_MHz": 0.607, "highest_NQR_line_MHz": 0.567}, "N10": {"Vzz_1e21_V_per_m2": 1.17, "asymmetry": 0.72, "Vzz_axis": "at 84° to its shortest bond (to Mo)", "isotope": "14N", "quadrupole_coupling_size_MHz": 0.578, "highest_NQR_line_MHz": 0.538}, "N11": {"Vzz_1e21_V_per_m2": -1.76, "asymmetry": 0.99, "isotope": "14N", "quadrupole_coupling_size_MHz": 0.868, "highest_NQR_line_MHz": 0.866}, "N12": {"Vzz_1e21_V_per_m2": 1.71, "asymmetry": 0.74, "Vzz_axis": "at 85° to its shortest bond (to Mo)", "isotope": "14N", "quadrupole_coupling_size_MHz": 0.844, "highest_NQR_line_MHz": 0.79}, "N13": {"Vzz_1e21_V_per_m2": -2.01, "asymmetry": 0.77, "Vzz_axis": "towards a neighbouring Mo", "isotope": "14N", "quadrupole_coupling_size_MHz": 0.991, "highest_NQR_line_MHz": 0.933}, "N14": {"Vzz_1e21_V_per_m2": -1.94, "asymmetry": 0.78, "Vzz_axis": "towards a neighbouring Mo", "isotope": "14N", "quadrupole_coupling_size_MHz": 0.958, "highest_NQR_line_MHz": 0.906}, "N15": {"Vzz_1e21_V_per_m2": -2.16, "asymmetry": 0.74, "Vzz_axis": "at 12° to its shortest bond (to Mo)", "isotope": "14N", "quadrupole_coupling_size_MHz": 1.07, "highest_NQR_line_MHz": 0.995}, "N16": {"Vzz_1e21_V_per_m2": -2.13, "asymmetry": 0.82, "Vzz_axis": "at 13° to its shortest bond (to Mo)", "isotope": "14N", "quadrupole_coupling_size_MHz": 1.05, "highest_NQR_line_MHz": 1.01}}}, "structure": {"cell": {"a": 10.016, "b": 10.613, "c": 12.015, "beta": 90.1}, "sites": [["Ba", "2a", 0.0509, 0, 0.379], ["Ba", "2a", 0.054, 0.5018, 0.1168], ["Ba", "2a", 0.1228, 0.8022, 0.6436], ["Ba", "2a", 0.3743, 0.7432, 0.3524], ["Ba", "2a", 0.3774, 0.2446, 0.1466], ["Ba", "2a", 0.4391, 0.0455, 0.8841], ["Ba", "2a", 0.4441, 0.5441, 0.616], ["Sr", "2a", 0.1278, 0.3065, 0.863], ["Sr", "2a", 0.2173, 0.3953, 0.3945], ["Sr", "2a", 0.2169, 0.8973, 0.1049], ["Sr", "2a", 0.2833, 0.1491, 0.6057], ["Sr", "2a", 0.2824, 0.6486, 0.8967], ["Mo", "2a", 0.0428, 0.6764, 0.3813], ["Mo", "2a", 0.0472, 0.1752, 0.1119], ["Mo", "2a", 0.4497, 0.3685, 0.8842], ["Mo", "2a", 0.4531, 0.8681, 0.6157], ["N", "2a", 0.05, 0.5417, 0.827], ["N", "2a", 0.0559, 0.0475, 0.6837], ["N", "2a", 0.0679, 0.779, 0.9693], ["N", "2a", 0.0715, 0.2785, 0.5354], ["N", "2a", 0.1207, 0.7778, 0.2729], ["N", "2a", 0.1252, 0.2736, 0.2225], ["N", "2a", 0.1744, 0.6137, 0.4773], ["N", "2a", 0.1784, 0.1164, 0.0145], ["N", "2a", 0.3218, 0.4317, 0.9823], ["N", "2a", 0.3242, 0.9312, 0.5182], ["N", "2a", 0.3641, 0.2678, 0.7793], ["N", "2a", 0.3716, 0.7655, 0.7216], ["N", "2a", 0.4304, 0.2666, 0.4658], ["N", "2a", 0.4325, 0.7655, 0.0358], ["N", "2a", 0.4482, 0.4959, 0.3165], ["N", "2a", 0.4506, 0.9958, 0.1828]], "relaxed_in": "r²SCAN", "starting_structure": "a calculated one from the Materials Project"}, "ground_state": {"method": "r²SCAN", "program": "dft", "energy_above_hull_meV_per_atom": 0, "magnetic_order": "none"}, "notes_on_the_results": {"notes": ["By Löwdin's projections, N15's p orbital along the axis of Vzz holds 1.38 electrons, and the two across it 1.37 each on average; N16's p orbital along the axis of Vzz holds 1.38 electrons, and the two across it 1.37 each on average; N2's p orbital along the axis of Vzz holds 1.37 electrons, and the two across it 1.37 each on average. These counts move charge from anions to cations, so they compare only between sites with like neighbours, and to about 0.03 electron. In our tests an imbalance of under 0.2 electron followed the gradient poorly.", "Where the asymmetry is near 1, Vzz's sign and axis say little."]}, "run_times": {"this_property": ["r²SCAN single point with electric field gradients (64 atoms, 36 k-points): 2.0 min on 16 vCPUs (Intel Xeon).", "r²SCAN single point (64 atoms, 36 k-points): 4.8 min on 16 vCPUs (Intel Xeon).", "Together these used 1.8 vCPU-hours."]}}